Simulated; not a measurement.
{"formula": "Rb2NaRhF6", "space_group": "Fm-3m", "property": "Seebeck coefficient against doping and temperature", "of": {"carriers": "electrons"}, "method": {"name": "Boltzmann equation at a constant relaxation time, on r²SCAN's bands with spin–orbit coupling", "program": "The DFT code and BoltzTraP2 26.3.1", "known_error": "In our only tests with gaps over 1 eV in r²SCAN, on three oxides and TiCoSb, whose gaps reach 2.2 eV, it fell short of all 14 measured coefficients, typically by a third."}, "notes": ["BoltzTraP2 interpolated the bands from 30 k-points that symmetry leaves distinct, and misses further points near the edges by about 1 meV.", "Each mass is that of one parabolic band with as many electrons and the same conductivity or Seebeck coefficient.", "While one sign of carrier conducts, the coefficient depends on how the relaxation time changes with energy, and not on its length. The second set of values has scattering in proportion to the density of states, which in doped crystals missed measurements by more, nearly always falling short, and sometimes had the wrong sign.", "Doping only moves the Fermi level in the static crystal's bands, which is crude at 10²¹ per cm³. Phonon drag and polarons are left out, and whether the crystal can be so doped or so heated isn't calculated.", "The remaining notes are on the crystal's structure and ground state.", "In our tests on compounds of Rh, Ir, Pd, Pt or Au with oxygen or a halogen, the gap in r²SCAN was typically 30 to 50% narrower than HSE06's, which may itself be too wide."], "caution": "Some of these results are doubtful; see the notes after them.", "values": {"net_doping_per_cm3": [1e+18, 1e+19, 1e+20, 1e+21], "seebeck_coefficient_microvolt_per_K": {"300 K": [-688, -490, -295, -120], "600 K": [-765, -567, -369, -175], "900 K": [-798, -599, -401, -202]}, "seebeck_coefficient_with_scattering_by_density_of_states_microvolt_per_K": {"300 K": [-626, -428, -234, -69], "600 K": [-717, -519, -322, -135], "900 K": [-762, -564, -366, -171]}, "conductivity_over_relaxation_time_1e18_per_ohm_m_s": {"300 K": [0.011, 0.11, 1.1, 9.1], "600 K": [0.0079, 0.079, 0.78, 6.9], "900 K": [0.0057, 0.057, 0.56, 5.1]}, "fermi_level_above_the_conduction_band_bottom_eV": {"300 K": [-0.14, -0.08, -0.02, 0.06], "600 K": [-0.35, -0.23, -0.11, 0.02], "900 K": [-0.58, -0.4, -0.22, -0.03]}, "conductivity_mass_in_electron_masses": {"300 K": [2.6, 2.6, 2.6, 3.1], "600 K": [3.6, 3.6, 3.6, 4.1], "900 K": [5.0, 5.0, 5.0, 5.5]}, "seebeck_mass_in_electron_masses": {"300 K": [4.5, 4.5, 4.5, 4.5], "600 K": [4.1, 4.1, 4.1, 3.9], "900 K": [3.5, 3.5, 3.5, 3.3]}, "highest_power_factor_over_relaxation_time_1e10_W_per_m_K2_s": {"300 K": 14, "600 K": 21, "900 K": 21}, "doping_at_that_power_factor_per_cm3": {"300 K": 6e+20, "600 K": 9e+20, "900 K": 1e+21}, "seebeck_coefficient_at_that_power_factor_microvolt_per_K": {"300 K": -159, "600 K": -185, "900 K": -202}, "gap_of_these_bands_eV": 2.5}, "structure": {"cell": {"a": 8.467}, "sites": [["Rb", "8c", 0.25, 0.25, 0.25], ["Na", "4a", 0, 0, 0], ["Rh", "4b", 0.5, 0.5, 0.5], ["F", "24e", 0.2653, 0, 0]], "relaxed_in": "r²SCAN", "starting_structure": "a measured one from the Crystallography Open Database"}, "ground_state": {"method": "r²SCAN", "program": "dft", "energy_above_hull_meV_per_atom": 0, "magnetic_order": "none"}, "notes_on_the_results": {"notes": ["The bands have a gap of 2.50 eV, against a gap of 2.60 eV without spin–orbit coupling.", "Within 0.3 eV of their bottom, the conduction bands have minima at X (3 valleys). Valleys with a barrier of under 15 meV between them count as one.", "The highest power factor is sought among the dopings of 10¹⁷ to 10²¹ per cm³ that give the coefficient the carriers' own sign, and leave the Fermi level within 0.5 eV of the gap. At 900 K it is still rising at one of those limits."]}, "run_times": {"this_property": ["r²SCAN+SOC single point with band energies, 2 runs (10 atoms, 4×4×4 k-mesh): 7 s (bands at 20 k-points) and 7 s (bands at 34 k-points) on 16 vCPUs (Intel Xeon).", "BoltzTraP2, band interpolation and Boltzmann transport (10 atoms, 5 bands, 30 irreducible k-points): 6 s on 4 vCPUs (AMD EPYC).", "BoltzTraP2, band interpolation and search for valleys (10 atoms, 5 bands, 30 irreducible k-points): 3 s on 4 vCPUs (AMD EPYC).", "Together these used 4.3 vCPU-minutes."]}}